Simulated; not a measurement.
{"material": "amorphous In₈₀Si₂₀ oxide", "nominal_atomic_percent": {"In": 30.77, "O": 61.54, "Si": 7.69}, "how_its_cells_were_made": "The learned potential PET-MAD-S 1.6 cooled 6 melts of about 98 atoms (starting temperature 3200 to 3900 K) at 71 to 87 K/ps, with its pressure corrected to DFT's, to 45% of their starting temperature, and then to 300 K in a few ps. VASP, in r²SCAN+rVV10 without spin, then relaxed each glass's atoms and volume at 0 K. Springs kept the hot anions from pairing. So fast a quench leaves more disorder than a real glass has, and the composition may really crystallise or unmix.", "cell": "Number 4 of 6. One cell's values scatter about the glass's.", "atoms_in_the_cell": {"In": 30, "O": 59, "Si": 7}, "structure": {"method": "A learned potential's quench, last relaxed in r²SCAN+rVV10 by our DFT code.", "cubic_cell_side_angstrom": 10.755, "positions_angstrom": {"In": [[4.34, 5.69, 1.16], [5.38, 1.31, 2.95], [7.89, 6.83, 6.05], [0.93, 5.36, 6.15], [5.65, 6.24, 9.14], [9.84, 1.0, 4.83], [8.36, 3.98, 7.47], [7.97, 10.43, 1.64], [1.31, 4.67, 1.32], [1.28, 8.98, 5.58], [2.39, 7.37, 9.06], [0.01, 7.86, 0.8], [4.58, 0.62, 8.34], [4.92, 8.43, 3.43], [9.21, 4.52, 3.99], [4.16, 0.14, 5.41], [0.07, 1.77, 1.9], [7.55, 7.06, 1.98], [7.23, 9.53, 8.06], [5.99, 4.5, 3.54], [9.42, 1.56, 9.57], [6.03, 2.82, 0.2], [8.5, 4.59, 0.3], [5.19, 4.54, 6.59], [1.32, 1.86, 7.33], [2.2, 10.26, 2.67], [2.7, 3.12, 4.19], [0.37, 4.59, 9.25], [4.94, 9.26, 0.12], [10.44, 9.54, 8.12]], "O": [[1.59, 6.84, 4.89], [2.67, 5.86, 2.56], [3.14, 4.36, 0.08], [6.44, 1.04, 1.23], [4.17, 7.25, 10.43], [6.0, 10.35, 9.47], [6.46, 2.98, 7.18], [8.89, 7.85, 7.66], [8.45, 10.42, 3.8], [6.16, 5.02, 0.05], [7.29, 4.99, 5.02], [7.94, 4.91, 2.33], [0.78, 0.45, 9.15], [9.58, 2.59, 3.44], [6.2, 0.48, 6.7], [8.85, 6.64, 0.38], [6.58, 8.86, 1.48], [9.13, 5.57, 8.98], [5.1, 3.37, 2.08], [9.74, 8.44, 9.82], [3.38, 1.49, 6.86], [8.47, 2.01, 6.07], [2.0, 3.08, 8.93], [9.44, 0.74, 0.7], [6.21, 2.28, 4.63], [0.39, 0.22, 6.35], [4.45, 2.31, 9.71], [2.87, 9.46, 4.48], [5.61, 10.27, 4.03], [9.3, 8.64, 2.21], [0.45, 0.32, 3.39], [4.11, 9.52, 6.99], [10.16, 2.99, 8.15], [9.61, 5.23, 5.99], [1.65, 0.53, 0.9], [1.01, 6.18, 10.65], [6.4, 8.27, 6.67], [5.57, 6.49, 2.63], [6.81, 5.56, 7.5], [1.54, 5.72, 8.02], [7.89, 7.7, 4.08], [3.87, 9.33, 1.86], [7.15, 7.68, 9.48], [10.44, 3.59, 0.33], [0.12, 5.69, 2.99], [10.08, 8.66, 5.02], [8.81, 0.04, 8.3], [4.56, 7.38, 5.17], [1.5, 8.9, 10.42], [1.62, 3.06, 2.47], [1.31, 3.36, 5.72], [7.85, 2.99, 9.85], [4.22, 7.09, 7.77], [1.32, 8.47, 7.56], [1.22, 8.11, 2.54], [3.36, 10.43, 9.75], [4.26, 4.58, 8.46], [3.43, 1.26, 3.7], [4.23, 4.38, 4.82]], "Si": [[3.45, 3.57, 9.44], [4.77, 8.08, 6.6], [1.43, 6.68, 3.28], [1.82, 10.5, 10.25], [9.03, 8.88, 3.84], [8.74, 7.22, 9.33], [6.85, 1.84, 6.06]]}}, "density": {"method": "The volume that VASP's r²SCAN+rVV10 gave after the learned potential's quench.", "known_error": "It was 4% from the measured density (root mean square) in 45 oxide glasses and dense films.", "g_per_cm3": 6.12}, "thermal_conductivity": {"method": "Calculated by the harmonic theory of Allen and Feldman, in r²SCAN+rVV10 without spin, by our plane-wave PAW DFT code. That relaxed the cell's atoms again at its volume, to 0.003 eV/Å, and found its force constants by perturbation theory, at 500 eV and Γ. They were interpolated to 4×4×4 wavevectors, with the long-ranged forces of the Born charges. A mode's diffusivity sums its couplings to the others by the heat flux, and we gave that sum's delta function a Gaussian's standard deviation of 1.1 meV, which is four spacings of the lower half of the modes. The modes have Bose–Einstein statistics, and the structure is frozen at every temperature. Anharmonicity, the long free paths of sound waves, any electrons' heat and a film's interfaces are left out.", "known_error": "It usually reads low, and it failed its check on films. For about 55 bulk oxide glasses at room temperature, it gave a median 0.8 of the measured value, and 0.65 to 1.1 for eight in ten. About a quarter of those were measured as diffusivities, which we multiplied by our own heat capacities. For 19 oxide and nitride films the median was 0.8 too, but that range was 0.5 to 1.6, and it predicted the changes between one laboratory's films no better than assuming none. In–Zn and In–Ga–Zn oxides read 0.45 to 0.75, and no oxide of Hf or Zr could be checked. Other temperatures are nearly unchecked, and the cold values can be much lower still, as Si₃N₄'s was at 100 K.", "at_300_k_w_per_m_k": 0.672, "along_x_y_and_z_at_300_k_w_per_m_k": [0.642, 0.642, 0.732], "by_temperature_w_per_m_k": {"100 K": 0.4, "150 K": 0.511, "200 K": 0.586, "250 K": 0.636, "300 K": 0.672, "400 K": 0.716, "500 K": 0.741, "600 K": 0.755}}, "dielectric_response": {"method": "Perturbation theory in r²SCAN+rVV10 by our DFT code, on a shifted 2×2×2 mesh, with the ions' part from the harmonic modes at Γ. One soft mode can dominate that part in a cell.", "known_error": "These weren't themselves checked against measurements. In 356 oxide cells both constants were a median 2% above those of a method in VASP, whose static constant erred by about 25% against measured oxides. That one was 1.6 to 1.8 times too high for five of nine films with much La or Zr, and only 0.4 to 0.6 of the four highest measured constants, those of Nb₂O₅, SrTa₂O₆, LaLuO₃ and a bismuth borate.", "electronic_dielectric_constant": 3.96, "static_dielectric_constant": 14.2, "mean_born_charges_e": {"In": 3.26, "O": -2.04, "Si": 3.24}}, "run_times": ["r²SCAN+rVV10 relaxation, perturbation theory with a field and Allen–Feldman sums in our DFT code (96 atoms): 552 s on 16 vCPUs (AMD EPYC)."]}